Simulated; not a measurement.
{"material": "amorphous Si₀.₉Nd₀.₁O₁.₉₅ on GaN", "family": "amorphous insulators on GaN and silicon carbide", "design": {"channel": "GaN", "host": "Si", "guest": "Nd", "share": 0.1, "nitrogen": 0}, "what": "one periodic stack of amorphous Si₀.₉Nd₀.₁O₁.₉₅ and GaN(0001), with two interfaces", "formula": "Ga120Nd4H18N120O87Si36", "method": "Quenched from the melt with the learned potential PET-MAD, and partly relaxed in r²SCAN (our DFT code) with the channel's inner planes held. The barriers use this stack's line-up, HSE06 edges for the channel, and dielectric-dependent PBE0 edges for the vibrating glass. The channel is two mirrored halves, whose backs are capped with hydrogen and face each other across a gap.", "check_against_measurements": {"summary": "Barriers for holes were compared with 18 photoemission values from three groups, mostly of simple oxides on GaN. A change of insulator within one group's values was 0.63 eV off, against 1.03 eV for predicting no change, but among the metal oxides alone it was hardly better than predicting no change. Barriers for electrons failed the same check (1.6 eV off, no better than no change), and oxynitrides, the interface's own dipole and the other properties are unchecked.", "properties": {"barrier for holes": {"bar": "missed, with an error in a change of 0.63 eV, where 0.5 was allowed and predicting no change gives 1.03", "least_change_taken_as_resolved": "0.65 eV"}}, "failed": {"barrier for electrons": "an error in a change of 1.63 eV, against a bar of 0.50 and 1.60 for predicting no change"}}, "known_limit": "Against 12 measured cases on GaN and SiC, ten of this method's conduction edges were within about 0.8 eV, as often high as low. MgO's was about 3 eV too low, and that of an oxide of Al and Ti 1.5 eV too high. So a change in the barrier for electrons between insulators was no better than predicting none. Where our DFT code holds a lanthanide's 4f shell in the core, it uses pslibrary's PAW files with an added f projector. That projector was set by agreement with VASP, so a repeat in VASP isn't wholly independent.", "caveats": ["The learned potential treated Nd as La. DFT has Nd with its 4f shell in the core, so the edges leave out any 4f levels.", "By our own rule, a cell is partly crystallised if its cations' strongest Bragg peak is over half a perfect crystal's. Glassy ones have 0.15 to 0.4 of it, and some lie between.", "The hybrid's gaps of these glasses can miss those of real films by about 2 eV either way. Silica's is 9.9 eV against a measured 8.9 (Afanas'ev and Stesmans, 2000), and MgO's barriers on GaN are 2.3 eV for holes and 0.1 for electrons, against a measured 1.2 and 2.8 (Supardan and colleagues, 2019)."], "against_photoemission": "This very pair wasn't compared. In the check's SiO₂ on GaN, the barrier for holes is within 0.1 eV of the median of 2 series of measurements (whose values span 1.2 eV). This design may miss by another amount.", "quench_ps": 13.8, "partly_crystallised": false, "strongest_bragg_peak_of_the_cations": 0.283, "barriers_ev": {"electrons": 2.442, "holes": 3.108}, "r2scan_gap_at_one_k_point_ev": 1.699, "largest_force_left_ev_angstrom": 0.027, "structure_from_learned_potential": {"lattice_angstrom": [[9.567, 5.524, 0.0], [-9.567, 5.524, 0.0], [0.0, 0.0, 45.886]], "sites_fractional": [["Ga", 0.9996, 0.501, 0.6149], ["Ga", 0.1619, 0.8261, 0.6111], ["Ga", 0.9987, 0.0047, 0.6089], ["Ga", 0.1745, 0.3456, 0.6146], ["Ga", 0.333, 0.6725, 0.6101], ["Ga", 0.3199, 0.1564, 0.6148], ["Ga", 0.5008, 0.5016, 0.611], ["Ga", 0.6637, 0.8307, 0.6111], ["Ga", 0.4981, 0.9981, 0.6117], ["Ga", 0.6678, 0.3329, 0.6122], ["Ga", 0.8309, 0.6713, 0.6104], ["Ga", 0.8334, 0.1676, 0.6094], ["N", 0.1612, 0.6607, 0.5963], ["N", 0.3289, 0.9967, 0.5988], ["N", 0.1656, 0.1738, 0.5985], ["N", 0.3357, 0.506, 0.597], ["N", 0.5026, 0.8368, 0.5965], ["N", 0.4935, 0.3254, 0.6], ["N", 0.6644, 0.667, 0.5963], ["N", 0.8319, 0.0003, 0.5968], ["N", 0.6672, 0.1667, 0.5964], ["N", 0.8337, 0.5028, 0.5986], ["N", 0.0009, 0.8401, 0.5966], ["N", 0.0023, 0.3344, 0.5992], ["Ga", 0.1654, 0.6651, 0.5548], ["Ga", 0.3327, 0.9997, 0.5558], ["Ga", 0.1675, 0.1689, 0.5555], ["Ga", 0.3334, 0.5009, 0.5551], ["Ga", 0.5004, 0.834, 0.5547], ["Ga", 0.4989, 0.3315, 0.5562], ["Ga", 0.6662, 0.6667, 0.5546], ["Ga", 0.8328, 0.9998, 0.5544], ["Ga", 0.6664, 0.1665, 0.5547], ["Ga", 0.8343, 0.5002, 0.5558], ["Ga", 0.0004, 0.8341, 0.5546], ["Ga", 0.0015, 0.3346, 0.556], ["N", 0.0, 0.5, 0.5409], ["N", 0.1667, 0.8333, 0.5409], ["N", 0.0, 0.0, 0.5409], ["N", 0.1667, 0.3333, 0.5409], ["N", 0.3333, 0.6667, 0.5409], ["N", 0.3333, 0.1667, 0.5409], ["N", 0.5, 0.5, 0.5409], ["N", 0.6667, 0.8333, 0.5409], ["N", 0.5, 0.0, 0.5409], ["N", 0.6667, 0.3333, 0.5409], ["N", 0.8333, 0.6667, 0.5409], ["N", 0.8333, 0.1667, 0.5409], ["Ga", 0.0, 0.5, 0.4983], ["Ga", 0.1667, 0.8333, 0.4983], ["Ga", 0.0, 0.0, 0.4983], ["Ga", 0.1667, 0.3333, 0.4983], ["Ga", 0.3333, 0.6667, 0.4983], ["Ga", 0.3333, 0.1667, 0.4983], ["Ga", 0.5, 0.5, 0.4983], ["Ga", 0.6667, 0.8333, 0.4983], ["Ga", 0.5, 0.0, 0.4983], ["Ga", 0.6667, 0.3333, 0.4983], ["Ga", 0.8333, 0.6667, 0.4983], ["Ga", 0.8333, 0.1667, 0.4983], ["N", 0.1667, 0.6667, 0.4843], ["N", 0.3333, 1.0, 0.4843], ["N", 0.1667, 0.1667, 0.4843], ["N", 0.3333, 0.5, 0.4843], ["N", 0.5, 0.8333, 0.4843], ["N", 0.5, 0.3333, 0.4843], ["N", 0.6667, 0.6667, 0.4843], ["N", 0.8333, 1.0, 0.4843], ["N", 0.6667, 0.1667, 0.4843], ["N", 0.8333, 0.5, 0.4843], ["N", 0.0, 0.8333, 0.4843], ["N", 1.0, 0.3333, 0.4843], ["Ga", 0.1667, 0.6667, 0.4417], ["Ga", 0.3333, 1.0, 0.4417], ["Ga", 0.1667, 0.1667, 0.4417], ["Ga", 0.3333, 0.5, 0.4417], ["Ga", 0.5, 0.8333, 0.4417], ["Ga", 0.5, 0.3333, 0.4417], ["Ga", 0.6667, 0.6667, 0.4417], ["Ga", 0.8333, 1.0, 0.4417], ["Ga", 0.6667, 0.1667, 0.4417], ["Ga", 0.8333, 0.5, 0.4417], ["Ga", 0.0, 0.8333, 0.4417], ["Ga", 1.0, 0.3333, 0.4417], ["N", 0.0, 0.5, 0.4277], ["N", 0.1667, 0.8333, 0.4277], ["N", 0.0, 0.0, 0.4277], ["N", 0.1667, 0.3333, 0.4277], ["N", 0.3333, 0.6667, 0.4277], ["N", 0.3333, 0.1667, 0.4277], ["N", 0.5, 0.5, 0.4277], ["N", 0.6667, 0.8333, 0.4277], ["N", 0.5, 0.0, 0.4277], ["N", 0.6667, 0.3333, 0.4277], ["N", 0.8333, 0.6667, 0.4277], ["N", 0.8333, 0.1667, 0.4277], ["Ga", 0.0, 0.5, 0.3851], ["Ga", 0.1667, 0.8333, 0.3851], ["Ga", 0.0, 0.0, 0.3851], ["Ga", 0.1667, 0.3333, 0.3851], ["Ga", 0.3333, 0.6667, 0.3851], ["Ga", 0.3333, 0.1667, 0.3851], ["Ga", 0.5, 0.5, 0.3851], ["Ga", 0.6667, 0.8333, 0.3851], ["Ga", 0.5, 0.0, 0.3851], ["Ga", 0.6667, 0.3333, 0.3851], ["Ga", 0.8333, 0.6667, 0.3851], ["Ga", 0.8333, 0.1667, 0.3851], ["N", 0.1667, 0.6667, 0.3711], ["N", 0.3333, 1.0, 0.3711], ["N", 0.1667, 0.1667, 0.3711], ["N", 0.3333, 0.5, 0.3711], ["N", 0.5, 0.8333, 0.3711], ["N", 0.5, 0.3333, 0.3711], ["N", 0.6667, 0.6667, 0.3711], ["N", 0.8333, 1.0, 0.3711], ["N", 0.6667, 0.1667, 0.3711], ["N", 0.8333, 0.5, 0.3711], ["N", 0.0, 0.8333, 0.3711], ["N", 1.0, 0.3333, 0.3711], ["H", 0.3333, 1.0, 0.3489], ["H", 0.1667, 0.1667, 0.3489], ["H", 0.3333, 0.5, 0.3489], ["H", 0.5, 0.8333, 0.3489], ["H", 0.6667, 0.6667, 0.3489], ["H", 0.6667, 0.1667, 0.3489], ["H", 0.8333, 0.5, 0.3489], ["H", 0.0, 0.8333, 0.3489], ["H", 1.0, 0.3333, 0.3489], ["Ga", 0.0068, 0.4978, 0.0019], ["Ga", 0.17, 0.8271, 0.9981], ["Ga", 0.0005, 0.9988, 0.0003], ["Ga", 0.1617, 0.3247, 0.9982], ["Ga", 0.3385, 0.6682, 0.0016], ["Ga", 0.3343, 0.1658, 0.0007], ["Ga", 0.5055, 0.4997, 0.0034], ["Ga", 0.6661, 0.8323, 0.9994], ["Ga", 0.5049, 0.0079, 0.9988], ["Ga", 0.6675, 0.3346, 0.004], ["Ga", 0.8386, 0.6674, 0.002], ["Ga", 0.8334, 0.1725, 0.9987], ["N", 0.1726, 0.6679, 0.0152], ["N", 0.3326, 0.9955, 0.0127], ["N", 0.1673, 0.164, 0.0146], ["N", 0.3324, 0.4963, 0.0122], ["N", 0.502, 0.8381, 0.0134], ["N", 0.4998, 0.3302, 0.0162], ["N", 0.673, 0.6719, 0.0154], ["N", 0.8319, 0.002, 0.0123], ["N", 0.6684, 0.1686, 0.0154], ["N", 0.839, 0.4994, 0.015], ["N", 0.0064, 0.8335, 0.0131], ["N", 0.0011, 0.3289, 0.0146], ["Ga", 0.1676, 0.6678, 0.0571], ["Ga", 0.3332, 0.9988, 0.0558], ["Ga", 0.1669, 0.1666, 0.0565], ["Ga", 0.3319, 0.4987, 0.0562], ["Ga", 0.5007, 0.8348, 0.0563], ["Ga", 0.4994, 0.3321, 0.0579], ["Ga", 0.6681, 0.6685, 0.0573], ["Ga", 0.833, 0.0007, 0.0557], ["Ga", 0.6671, 0.1662, 0.0571], ["Ga", 0.8345, 0.5, 0.0573], ["Ga", 0.0019, 0.834, 0.0562], ["Ga", 1.0, 0.3319, 0.0566], ["N", 0.0, 0.5, 0.0705], ["N", 0.1667, 0.8333, 0.0705], ["N", 0.0, 0.0, 0.0705], ["N", 0.1667, 0.3333, 0.0705], ["N", 0.3333, 0.6667, 0.0705], ["N", 0.3333, 0.1667, 0.0705], ["N", 0.5, 0.5, 0.0705], ["N", 0.6667, 0.8333, 0.0705], ["N", 0.5, 0.0, 0.0705], ["N", 0.6667, 0.3333, 0.0705], ["N", 0.8333, 0.6667, 0.0705], ["N", 0.8333, 0.1667, 0.0705], ["Ga", 0.0, 0.5, 0.1132], ["Ga", 0.1667, 0.8333, 0.1132], ["Ga", 0.0, 0.0, 0.1132], ["Ga", 0.1667, 0.3333, 0.1132], ["Ga", 0.3333, 0.6667, 0.1132], ["Ga", 0.3333, 0.1667, 0.1132], ["Ga", 0.5, 0.5, 0.1132], ["Ga", 0.6667, 0.8333, 0.1132], ["Ga", 0.5, 0.0, 0.1132], ["Ga", 0.6667, 0.3333, 0.1132], ["Ga", 0.8333, 0.6667, 0.1132], ["Ga", 0.8333, 0.1667, 0.1132], ["N", 0.1667, 0.6667, 0.1272], ["N", 0.3333, 1.0, 0.1272], ["N", 0.1667, 0.1667, 0.1272], ["N", 0.3333, 0.5, 0.1272], ["N", 0.5, 0.8333, 0.1272], ["N", 0.5, 0.3333, 0.1272], ["N", 0.6667, 0.6667, 0.1272], ["N", 0.8333, 1.0, 0.1272], ["N", 0.6667, 0.1667, 0.1272], ["N", 0.8333, 0.5, 0.1272], ["N", 0.0, 0.8333, 0.1272], ["N", 1.0, 0.3333, 0.1272], ["Ga", 0.1667, 0.6667, 0.1698], ["Ga", 0.3333, 1.0, 0.1698], ["Ga", 0.1667, 0.1667, 0.1698], ["Ga", 0.3333, 0.5, 0.1698], ["Ga", 0.5, 0.8333, 0.1698], ["Ga", 0.5, 0.3333, 0.1698], ["Ga", 0.6667, 0.6667, 0.1698], ["Ga", 0.8333, 1.0, 0.1698], ["Ga", 0.6667, 0.1667, 0.1698], ["Ga", 0.8333, 0.5, 0.1698], ["Ga", 0.0, 0.8333, 0.1698], ["Ga", 1.0, 0.3333, 0.1698], ["N", 0.0, 0.5, 0.1837], ["N", 0.1667, 0.8333, 0.1837], ["N", 0.0, 0.0, 0.1837], ["N", 0.1667, 0.3333, 0.1837], ["N", 0.3333, 0.6667, 0.1837], ["N", 0.3333, 0.1667, 0.1837], ["N", 0.5, 0.5, 0.1837], ["N", 0.6667, 0.8333, 0.1837], ["N", 0.5, 0.0, 0.1837], ["N", 0.6667, 0.3333, 0.1837], ["N", 0.8333, 0.6667, 0.1837], ["N", 0.8333, 0.1667, 0.1837], ["Ga", 0.0, 0.5, 0.2264], ["Ga", 0.1667, 0.8333, 0.2264], ["Ga", 0.0, 0.0, 0.2264], ["Ga", 0.1667, 0.3333, 0.2264], ["Ga", 0.3333, 0.6667, 0.2264], ["Ga", 0.3333, 0.1667, 0.2264], ["Ga", 0.5, 0.5, 0.2264], ["Ga", 0.6667, 0.8333, 0.2264], ["Ga", 0.5, 0.0, 0.2264], ["Ga", 0.6667, 0.3333, 0.2264], ["Ga", 0.8333, 0.6667, 0.2264], ["Ga", 0.8333, 0.1667, 0.2264], ["N", 0.1667, 0.6667, 0.2403], ["N", 0.3333, 1.0, 0.2403], ["N", 0.1667, 0.1667, 0.2403], ["N", 0.3333, 0.5, 0.2403], ["N", 0.5, 0.8333, 0.2403], ["N", 0.5, 0.3333, 0.2403], ["N", 0.6667, 0.6667, 0.2403], ["N", 0.8333, 1.0, 0.2403], ["N", 0.6667, 0.1667, 0.2403], ["N", 0.8333, 0.5, 0.2403], ["N", 0.0, 0.8333, 0.2403], ["N", 1.0, 0.3333, 0.2403], ["H", 0.3333, 1.0, 0.2626], ["H", 0.1667, 0.1667, 0.2626], ["H", 0.3333, 0.5, 0.2626], ["H", 0.5, 0.8333, 0.2626], ["H", 0.6667, 0.6667, 0.2626], ["H", 0.6667, 0.1667, 0.2626], ["H", 0.8333, 0.5, 0.2626], ["H", 0.0, 0.8333, 0.2626], ["H", 1.0, 0.3333, 0.2626], ["O", 0.1012, 0.7627, 0.6475], ["O", 0.3386, 0.7418, 0.6462], ["O", 0.7453, 0.0073, 0.8805], ["O", 0.4757, 0.6071, 0.9184], ["O", 0.1299, 0.081, 0.7645], ["O", 0.7155, 0.3821, 0.8033], ["Si", 0.1163, 0.21, 0.8497], ["Si", 0.4569, 0.3523, 0.8553], ["O", 0.3758, 0.3801, 0.6963], ["O", 0.9713, 0.042, 0.6556], ["O", 0.0792, 0.3264, 0.8621], ["O", 0.4841, 0.5068, 0.8718], ["Si", 0.576, 0.9263, 0.8809], ["Si", 0.1809, 0.6389, 0.9466], ["O", 0.5649, 0.4949, 0.738], ["O", 0.4233, 0.1345, 0.909], ["O", 0.1031, 0.1529, 0.8152], ["Si", 0.4667, 0.3556, 0.7192], ["O", 0.8605, 0.2592, 0.8111], ["O", 0.7988, 0.1287, 0.6529], ["O", 0.976, 0.4643, 0.7712], ["O", 0.5076, 0.5152, 0.6501], ["O", 0.8359, 0.7133, 0.6486], ["O", 0.9889, 0.9867, 0.9604], ["O", 0.332, 0.813, 0.7536], ["O", 0.698, 0.8061, 0.8221], ["O", 0.4432, 0.1829, 0.8507], ["O", 0.3494, 0.6876, 0.9573], ["O", 0.7851, 0.5999, 0.8361], ["O", 0.3898, 0.3511, 0.9202], ["Si", 0.7404, 0.8863, 0.7333], ["Si", 0.519, 0.489, 0.9058], ["Si", 0.9884, 0.4195, 0.8036], ["Si", 0.7209, 0.6005, 0.7479], ["O", 0.5679, 0.1156, 0.8112], ["Si", 0.0122, 0.5254, 0.6851], ["O", 0.2334, 0.9605, 0.7285], ["O", 0.0732, 0.5054, 0.9652], ["Nd", 0.2945, 0.5643, 0.8737], ["O", 0.7334, 0.2848, 0.7478], ["O", 0.1706, 0.1029, 0.9206], ["Si", 0.8051, 0.9881, 0.6664], ["O", 0.3524, 0.1714, 0.962], ["Si", 0.6728, 0.2026, 0.9471], ["O", 0.7026, 0.3137, 0.6505], ["O", 0.2198, 0.6919, 0.8544], ["Si", 0.9708, 0.7415, 0.6667], ["O", 0.409, 0.5943, 0.821], ["Si", 0.8762, 0.4324, 0.7428], ["O", 0.3128, 0.9292, 0.8283], ["O", 0.9663, 0.5028, 0.8308], ["Si", 0.6786, 0.5019, 0.811], ["Si", 0.3029, 0.5002, 0.794], ["O", 0.5024, 0.8304, 0.795], ["Si", 0.2005, 0.8258, 0.8521], ["O", 0.1381, 0.1216, 0.7056], ["Si", 0.7136, 0.2522, 0.8209], ["O", 0.9992, 0.061, 0.8633], ["O", 0.7781, 0.7583, 0.7368], ["Si", 0.3255, 0.713, 0.6802], ["O", 0.6765, 0.3528, 0.9604], ["O", 0.5644, 0.3561, 0.8818], ["O", 0.8218, 0.9807, 0.7613], ["O", 0.283, 0.2813, 0.8561], ["Nd", 0.8907, 0.8978, 0.7962], ["O", 0.3384, 0.1446, 0.7997], ["O", 0.7155, 0.2696, 0.8566], ["Si", 0.5017, 0.7411, 0.9374], ["Si", 0.3391, 0.1888, 0.928], ["O", 0.2261, 0.3899, 0.6531], ["Si", 0.2274, 0.1911, 0.7902], ["O", 0.1723, 0.6242, 0.6947], ["O", 0.5414, 0.0654, 0.9603], ["O", 0.5225, 0.4209, 0.8236], ["O", 0.8405, 0.6339, 0.9622], ["O", 0.5236, 0.0401, 0.6504], ["Si", 0.6895, 0.5101, 0.9514], ["O", 0.303, 0.3579, 0.7866], ["O", 0.1597, 0.5922, 0.9131], ["Si", 0.1043, 0.0414, 0.6739], ["O", 0.0452, 0.7737, 0.8357], ["Si", 0.0604, 0.1284, 0.9406], ["O", 0.9306, 0.6127, 0.6885], ["O", 0.6855, 0.2323, 0.9117], ["O", 0.9468, 0.4194, 0.7135], ["O", 0.8156, 0.2177, 0.9602], ["O", 0.5101, 0.8029, 0.8558], ["Si", 0.6687, 0.164, 0.662], ["Nd", 0.0158, 0.7978, 0.9157], ["Si", 0.5375, 0.763, 0.8226], ["O", 0.0276, 0.8831, 0.6859], ["O", 0.3987, 0.6195, 0.6872], ["O", 0.7096, 0.6102, 0.7841], ["O", 0.1652, 0.7749, 0.9573], ["Si", 0.3583, 0.9225, 0.7273], ["O", 0.5655, 0.2974, 0.7078], ["Si", 0.4447, 0.7681, 0.7624], ["O", 0.6252, 0.8048, 0.9603], ["Si", 0.887, 0.0074, 0.8904], ["O", 0.6849, 0.8561, 0.6506], ["O", 0.7918, 0.9632, 0.7018], ["Si", 0.3746, 0.4788, 0.6699], ["Si", 0.5499, 0.192, 0.8835], ["O", 0.8629, 0.8624, 0.9018], ["O", 0.233, 0.0954, 0.652], ["O", 0.6779, 0.5427, 0.9178], ["Si", 0.2116, 0.0934, 0.7329], ["O", 0.1472, 0.4489, 0.8067], ["O", 0.6855, 0.1548, 0.6969], ["Si", 0.9324, 0.6163, 0.8463], ["O", 0.3565, 0.234, 0.7411], ["O", 0.9528, 0.1306, 0.9158], ["Nd", 0.9156, 0.3683, 0.8886], ["O", 0.1274, 0.2677, 0.9599], ["O", 0.5246, 0.0341, 0.875], ["Si", 0.4152, 0.0885, 0.8211], ["O", 0.93, 0.5864, 0.8809], ["O", 0.1872, 0.8845, 0.883], ["O", 0.5108, 0.8482, 0.912], ["O", 0.836, 0.5553, 0.7434], ["O", 0.5726, 0.817, 0.7397], ["O", 0.5566, 0.503, 0.9663], ["O", 0.3876, 0.8617, 0.6982], ["Si", 0.6198, 0.2, 0.7226], ["O", 0.9972, 0.4583, 0.6536], ["O", 0.3561, 0.5981, 0.7659], ["O", 0.4961, 0.0644, 0.738]]}, "structure_after_r2scan": {"lattice_angstrom": [[9.567, 5.524, 0.0], [-9.567, 5.524, 0.0], [0.0, 0.0, 45.886]], "sites_fractional": [["Ga", 0.9984, 0.5003, 0.6151], ["Ga", 0.1601, 0.8253, 0.611], ["Ga", 0.9978, 0.0038, 0.6086], ["Ga", 0.1732, 0.3447, 0.614], ["Ga", 0.3319, 0.6719, 0.6104], ["Ga", 0.318, 0.1557, 0.6145], ["Ga", 0.4987, 0.5025, 0.6106], ["Ga", 0.6625, 0.8296, 0.6112], ["Ga", 0.4973, 0.998, 0.6116], ["Ga", 0.6663, 0.3326, 0.6121], ["Ga", 0.8303, 0.6715, 0.6099], ["Ga", 0.8319, 0.1667, 0.6096], ["N", 0.1602, 0.6604, 0.5966], ["N", 0.328, 0.9964, 0.5989], ["N", 0.1644, 0.173, 0.5982], ["N", 0.3334, 0.5056, 0.5966], ["N", 0.5013, 0.8361, 0.5968], ["N", 0.4922, 0.3262, 0.6003], ["N", 0.6638, 0.667, 0.596], ["N", 0.8308, 0.0, 0.597], ["N", 0.6664, 0.1666, 0.5965], ["N", 0.8328, 0.5023, 0.5988], ["N", 0.0003, 0.8399, 0.5962], ["N", 0.0007, 0.3339, 0.5993], ["Ga", 0.1653, 0.665, 0.5549], ["Ga", 0.3326, 0.9996, 0.5558], ["Ga", 0.1673, 0.1688, 0.5553], ["Ga", 0.333, 0.501, 0.5549], ["Ga", 0.5002, 0.8338, 0.5548], ["Ga", 0.4987, 0.3317, 0.5562], ["Ga", 0.6662, 0.6669, 0.5544], ["Ga", 0.8325, 0.9997, 0.5544], ["Ga", 0.6664, 0.1665, 0.5547], ["Ga", 0.8342, 0.5002, 0.5558], ["Ga", 0.0004, 0.8341, 0.5543], ["Ga", 0.0013, 0.3346, 0.556], ["N", 0.0, 0.5, 0.5409], ["N", 0.1667, 0.8333, 0.5409], ["N", 0.0, 0.0, 0.5409], ["N", 0.1667, 0.3333, 0.5409], ["N", 0.3333, 0.6667, 0.5409], ["N", 0.3333, 0.1667, 0.5409], ["N", 0.5, 0.5, 0.5409], ["N", 0.6667, 0.8333, 0.5409], ["N", 0.5, 0.0, 0.5409], ["N", 0.6667, 0.3333, 0.5409], ["N", 0.8333, 0.6667, 0.5409], ["N", 0.8333, 0.1667, 0.5409], ["Ga", 0.0, 0.5, 0.4983], ["Ga", 0.1667, 0.8333, 0.4983], ["Ga", 0.0, 0.0, 0.4983], ["Ga", 0.1667, 0.3333, 0.4983], ["Ga", 0.3333, 0.6667, 0.4983], ["Ga", 0.3333, 0.1667, 0.4983], ["Ga", 0.5, 0.5, 0.4983], ["Ga", 0.6667, 0.8333, 0.4983], ["Ga", 0.5, 0.0, 0.4983], ["Ga", 0.6667, 0.3333, 0.4983], ["Ga", 0.8333, 0.6667, 0.4983], ["Ga", 0.8333, 0.1667, 0.4983], ["N", 0.1667, 0.6667, 0.4843], ["N", 0.3333, 1.0, 0.4843], ["N", 0.1667, 0.1667, 0.4843], ["N", 0.3333, 0.5, 0.4843], ["N", 0.5, 0.8333, 0.4843], ["N", 0.5, 0.3333, 0.4843], ["N", 0.6667, 0.6667, 0.4843], ["N", 0.8333, 1.0, 0.4843], ["N", 0.6667, 0.1667, 0.4843], ["N", 0.8333, 0.5, 0.4843], ["N", 0.0, 0.8333, 0.4843], ["N", 1.0, 0.3333, 0.4843], ["Ga", 0.1667, 0.6667, 0.4417], ["Ga", 0.3333, 1.0, 0.4417], ["Ga", 0.1667, 0.1667, 0.4417], ["Ga", 0.3333, 0.5, 0.4417], ["Ga", 0.5, 0.8333, 0.4417], ["Ga", 0.5, 0.3333, 0.4417], ["Ga", 0.6667, 0.6667, 0.4417], ["Ga", 0.8333, 1.0, 0.4417], ["Ga", 0.6667, 0.1667, 0.4417], ["Ga", 0.8333, 0.5, 0.4417], ["Ga", 0.0, 0.8333, 0.4417], ["Ga", 1.0, 0.3333, 0.4417], ["N", 0.0, 0.5, 0.4277], ["N", 0.1667, 0.8333, 0.4277], ["N", 0.0, 0.0, 0.4277], ["N", 0.1667, 0.3333, 0.4277], ["N", 0.3333, 0.6667, 0.4277], ["N", 0.3333, 0.1667, 0.4277], ["N", 0.5, 0.5, 0.4277], ["N", 0.6667, 0.8333, 0.4277], ["N", 0.5, 0.0, 0.4277], ["N", 0.6667, 0.3333, 0.4277], ["N", 0.8333, 0.6667, 0.4277], ["N", 0.8333, 0.1667, 0.4277], ["Ga", 0.0, 0.5, 0.3851], ["Ga", 0.1667, 0.8333, 0.3851], ["Ga", 0.0, 0.0, 0.3851], ["Ga", 0.1667, 0.3333, 0.3851], ["Ga", 0.3333, 0.6667, 0.3851], ["Ga", 0.3333, 0.1667, 0.3851], ["Ga", 0.5, 0.5, 0.3851], ["Ga", 0.6667, 0.8333, 0.3851], ["Ga", 0.5, 0.0, 0.3851], ["Ga", 0.6667, 0.3333, 0.3851], ["Ga", 0.8333, 0.6667, 0.3851], ["Ga", 0.8333, 0.1667, 0.3851], ["N", 0.1667, 0.6667, 0.3711], ["N", 0.3333, 1.0, 0.3711], ["N", 0.1667, 0.1667, 0.3711], ["N", 0.3333, 0.5, 0.3711], ["N", 0.5, 0.8333, 0.3711], ["N", 0.5, 0.3333, 0.3711], ["N", 0.6667, 0.6667, 0.3711], ["N", 0.8333, 1.0, 0.3711], ["N", 0.6667, 0.1667, 0.3711], ["N", 0.8333, 0.5, 0.3711], ["N", 0.0, 0.8333, 0.3711], ["N", 1.0, 0.3333, 0.3711], ["H", 0.3333, 1.0, 0.3489], ["H", 0.1667, 0.1667, 0.3489], ["H", 0.3333, 0.5, 0.3489], ["H", 0.5, 0.8333, 0.3489], ["H", 0.6667, 0.6667, 0.3489], ["H", 0.6667, 0.1667, 0.3489], ["H", 0.8333, 0.5, 0.3489], ["H", 0.0, 0.8333, 0.3489], ["H", 1.0, 0.3333, 0.3489], ["Ga", 0.0051, 0.4968, 0.0013], ["Ga", 0.1701, 0.8271, 0.9976], ["Ga", 0.0004, 0.9983, 1.0], ["Ga", 0.162, 0.3238, 0.9979], ["Ga", 0.3383, 0.6679, 0.0016], ["Ga", 0.334, 0.1648, 0.0008], ["Ga", 0.5055, 0.4995, 0.0032], ["Ga", 0.6653, 0.8316, 0.9989], ["Ga", 0.5055, 0.0085, 0.9982], ["Ga", 0.6677, 0.3348, 0.0035], ["Ga", 0.8387, 0.6674, 0.0013], ["Ga", 0.8335, 0.1722, 0.9984], ["N", 0.1718, 0.6669, 0.0147], ["N", 0.3332, 0.9948, 0.0126], ["N", 0.1671, 0.1634, 0.0144], ["N", 0.3325, 0.4961, 0.0121], ["N", 0.5018, 0.838, 0.0132], ["N", 0.4999, 0.3297, 0.0159], ["N", 0.6734, 0.6721, 0.0151], ["N", 0.8317, 0.0014, 0.012], ["N", 0.6688, 0.1691, 0.0152], ["N", 0.8385, 0.4997, 0.0147], ["N", 0.0066, 0.8331, 0.0128], ["N", 0.0019, 0.3293, 0.0143], ["Ga", 0.1673, 0.6675, 0.0569], ["Ga", 0.3333, 0.9986, 0.0557], ["Ga", 0.1668, 0.1666, 0.0565], ["Ga", 0.3318, 0.4985, 0.0562], ["Ga", 0.5008, 0.835, 0.0562], ["Ga", 0.4995, 0.332, 0.0577], ["Ga", 0.6683, 0.6686, 0.0571], ["Ga", 0.8328, 0.0006, 0.0555], ["Ga", 0.667, 0.1663, 0.0571], ["Ga", 0.8344, 0.5001, 0.0572], ["Ga", 0.0018, 0.8338, 0.0561], ["Ga", 0.0001, 0.332, 0.0564], ["N", 0.0, 0.5, 0.0705], ["N", 0.1667, 0.8333, 0.0705], ["N", 0.0, 0.0, 0.0705], ["N", 0.1667, 0.3333, 0.0705], ["N", 0.3333, 0.6667, 0.0705], ["N", 0.3333, 0.1667, 0.0705], ["N", 0.5, 0.5, 0.0705], ["N", 0.6667, 0.8333, 0.0705], ["N", 0.5, 0.0, 0.0705], ["N", 0.6667, 0.3333, 0.0705], ["N", 0.8333, 0.6667, 0.0705], ["N", 0.8333, 0.1667, 0.0705], ["Ga", 0.0, 0.5, 0.1132], ["Ga", 0.1667, 0.8333, 0.1132], ["Ga", 0.0, 0.0, 0.1132], ["Ga", 0.1667, 0.3333, 0.1132], ["Ga", 0.3333, 0.6667, 0.1132], ["Ga", 0.3333, 0.1667, 0.1132], ["Ga", 0.5, 0.5, 0.1132], ["Ga", 0.6667, 0.8333, 0.1132], ["Ga", 0.5, 0.0, 0.1132], ["Ga", 0.6667, 0.3333, 0.1132], ["Ga", 0.8333, 0.6667, 0.1132], ["Ga", 0.8333, 0.1667, 0.1132], ["N", 0.1667, 0.6667, 0.1272], ["N", 0.3333, 1.0, 0.1272], ["N", 0.1667, 0.1667, 0.1272], ["N", 0.3333, 0.5, 0.1272], ["N", 0.5, 0.8333, 0.1272], ["N", 0.5, 0.3333, 0.1272], ["N", 0.6667, 0.6667, 0.1272], ["N", 0.8333, 1.0, 0.1272], ["N", 0.6667, 0.1667, 0.1272], ["N", 0.8333, 0.5, 0.1272], ["N", 0.0, 0.8333, 0.1272], ["N", 1.0, 0.3333, 0.1272], ["Ga", 0.1667, 0.6667, 0.1698], ["Ga", 0.3333, 1.0, 0.1698], ["Ga", 0.1667, 0.1667, 0.1698], ["Ga", 0.3333, 0.5, 0.1698], ["Ga", 0.5, 0.8333, 0.1698], ["Ga", 0.5, 0.3333, 0.1698], ["Ga", 0.6667, 0.6667, 0.1698], ["Ga", 0.8333, 1.0, 0.1698], ["Ga", 0.6667, 0.1667, 0.1698], ["Ga", 0.8333, 0.5, 0.1698], ["Ga", 0.0, 0.8333, 0.1698], ["Ga", 1.0, 0.3333, 0.1698], ["N", 0.0, 0.5, 0.1837], ["N", 0.1667, 0.8333, 0.1837], ["N", 0.0, 0.0, 0.1837], ["N", 0.1667, 0.3333, 0.1837], ["N", 0.3333, 0.6667, 0.1837], ["N", 0.3333, 0.1667, 0.1837], ["N", 0.5, 0.5, 0.1837], ["N", 0.6667, 0.8333, 0.1837], ["N", 0.5, 0.0, 0.1837], ["N", 0.6667, 0.3333, 0.1837], ["N", 0.8333, 0.6667, 0.1837], ["N", 0.8333, 0.1667, 0.1837], ["Ga", 0.0, 0.5, 0.2264], ["Ga", 0.1667, 0.8333, 0.2264], ["Ga", 0.0, 0.0, 0.2264], ["Ga", 0.1667, 0.3333, 0.2264], ["Ga", 0.3333, 0.6667, 0.2264], ["Ga", 0.3333, 0.1667, 0.2264], ["Ga", 0.5, 0.5, 0.2264], ["Ga", 0.6667, 0.8333, 0.2264], ["Ga", 0.5, 0.0, 0.2264], ["Ga", 0.6667, 0.3333, 0.2264], ["Ga", 0.8333, 0.6667, 0.2264], ["Ga", 0.8333, 0.1667, 0.2264], ["N", 0.1667, 0.6667, 0.2403], ["N", 0.3333, 1.0, 0.2403], ["N", 0.1667, 0.1667, 0.2403], ["N", 0.3333, 0.5, 0.2403], ["N", 0.5, 0.8333, 0.2403], ["N", 0.5, 0.3333, 0.2403], ["N", 0.6667, 0.6667, 0.2403], ["N", 0.8333, 1.0, 0.2403], ["N", 0.6667, 0.1667, 0.2403], ["N", 0.8333, 0.5, 0.2403], ["N", 0.0, 0.8333, 0.2403], ["N", 1.0, 0.3333, 0.2403], ["H", 0.3333, 1.0, 0.2626], ["H", 0.1667, 0.1667, 0.2626], ["H", 0.3333, 0.5, 0.2626], ["H", 0.5, 0.8333, 0.2626], ["H", 0.6667, 0.6667, 0.2626], ["H", 0.6667, 0.1667, 0.2626], ["H", 0.8333, 0.5, 0.2626], ["H", 0.0, 0.8333, 0.2626], ["H", 1.0, 0.3333, 0.2626], ["O", 0.0951, 0.7606, 0.6471], ["O", 0.3336, 0.7353, 0.6469], ["O", 0.7392, 0.0007, 0.8823], ["O", 0.4698, 0.6029, 0.9183], ["O", 0.1294, 0.0898, 0.7646], ["O", 0.7119, 0.3834, 0.8042], ["Si", 0.1129, 0.2151, 0.8502], ["Si", 0.4498, 0.3474, 0.8559], ["O", 0.3836, 0.3797, 0.6938], ["O", 0.9683, 0.0421, 0.6562], ["O", 0.0869, 0.3394, 0.8627], ["O", 0.472, 0.4993, 0.8723], ["Si", 0.5709, 0.9233, 0.8819], ["Si", 0.1764, 0.6365, 0.9461], ["O", 0.5643, 0.5104, 0.7366], ["O", 0.4261, 0.1347, 0.9093], ["O", 0.0973, 0.1593, 0.8151], ["Si", 0.4709, 0.365, 0.7191], ["O", 0.8569, 0.2614, 0.8113], ["O", 0.7965, 0.1294, 0.6533], ["O", 0.9705, 0.4741, 0.773], ["O", 0.503, 0.5356, 0.6489], ["O", 0.8351, 0.7201, 0.6477], ["O", 0.9908, 0.9866, 0.96], ["O", 0.328, 0.8179, 0.7543], ["O", 0.6962, 0.8104, 0.8208], ["O", 0.442, 0.1819, 0.8512], ["O", 0.3431, 0.6817, 0.9575], ["O", 0.7766, 0.5951, 0.8384], ["O", 0.3874, 0.3471, 0.9211], ["Si", 0.7354, 0.8951, 0.7345], ["Si", 0.5143, 0.4839, 0.9059], ["Si", 0.9837, 0.4238, 0.8049], ["Si", 0.7166, 0.6072, 0.75], ["O", 0.5635, 0.1171, 0.8111], ["Si", 0.0027, 0.5254, 0.6855], ["O", 0.2326, 0.968, 0.7288], ["O", 0.0601, 0.5042, 0.9636], ["Nd", 0.2993, 0.5738, 0.8746], ["O", 0.733, 0.286, 0.7491], ["O", 0.1697, 0.1003, 0.92], ["Si", 0.8026, 0.9887, 0.6669], ["O", 0.3449, 0.1612, 0.9621], ["Si", 0.6754, 0.204, 0.9468], ["O", 0.695, 0.3106, 0.6506], ["O", 0.2187, 0.6924, 0.853], ["Si", 0.9663, 0.7428, 0.6665], ["O", 0.4063, 0.5962, 0.8217], ["Si", 0.8713, 0.4378, 0.7442], ["O", 0.3048, 0.9299, 0.8274], ["O", 0.9585, 0.4997, 0.8334], ["Si", 0.6722, 0.5007, 0.8128], ["Si", 0.2991, 0.5046, 0.7948], ["O", 0.4969, 0.8337, 0.7961], ["Si", 0.1968, 0.8245, 0.8517], ["O", 0.1368, 0.1248, 0.7055], ["Si", 0.709, 0.2526, 0.8213], ["O", 0.9883, 0.0679, 0.8625], ["O", 0.7793, 0.7724, 0.7423], ["Si", 0.3169, 0.7113, 0.6811], ["O", 0.6775, 0.3539, 0.9598], ["O", 0.5612, 0.3561, 0.8821], ["O", 0.8174, 0.0029, 0.7606], ["O", 0.276, 0.2701, 0.8562], ["Nd", 0.8887, 0.9213, 0.7947], ["O", 0.3347, 0.1487, 0.8001], ["O", 0.7122, 0.2688, 0.8571], ["Si", 0.4949, 0.7359, 0.9376], ["Si", 0.3382, 0.1849, 0.9281], ["O", 0.2232, 0.3866, 0.6526], ["Si", 0.2251, 0.1972, 0.791], ["O", 0.162, 0.6288, 0.6949], ["O", 0.5432, 0.066, 0.9597], ["O", 0.5146, 0.4175, 0.8243], ["O", 0.841, 0.6362, 0.9612], ["O", 0.5224, 0.0368, 0.6505], ["Si", 0.6894, 0.5115, 0.951], ["O", 0.3001, 0.3631, 0.7868], ["O", 0.1604, 0.5899, 0.9126], ["Si", 0.1019, 0.0419, 0.6742], ["O", 0.0397, 0.7706, 0.836], ["Si", 0.0616, 0.1286, 0.9404], ["O", 0.9184, 0.6104, 0.6876], ["O", 0.6906, 0.2357, 0.9113], ["O", 0.9404, 0.4241, 0.7146], ["O", 0.8165, 0.2162, 0.96], ["O", 0.5086, 0.8007, 0.8566], ["Si", 0.6652, 0.1628, 0.6626], ["Nd", 0.0237, 0.8065, 0.9162], ["Si", 0.5357, 0.7648, 0.823], ["O", 0.0259, 0.8833, 0.6861], ["O", 0.3826, 0.6119, 0.6892], ["O", 0.6989, 0.6048, 0.7857], ["O", 0.1639, 0.7752, 0.9562], ["Si", 0.3549, 0.926, 0.7279], ["O", 0.5728, 0.3077, 0.7093], ["Si", 0.44, 0.7726, 0.7635], ["O", 0.6211, 0.803, 0.9598], ["Si", 0.8847, 0.0069, 0.8909], ["O", 0.6836, 0.8586, 0.6505], ["O", 0.7856, 0.9604, 0.7021], ["Si", 0.3699, 0.481, 0.6698], ["Si", 0.5526, 0.1933, 0.8836], ["O", 0.8697, 0.8639, 0.9008], ["O", 0.2282, 0.0926, 0.6517], ["O", 0.6746, 0.5422, 0.9174], ["Si", 0.2126, 0.1021, 0.7331], ["O", 0.1422, 0.4523, 0.8067], ["O", 0.6825, 0.1568, 0.6974], ["Si", 0.9263, 0.6178, 0.8482], ["O", 0.3573, 0.2436, 0.7407], ["O", 0.9539, 0.1313, 0.9159], ["Nd", 0.9177, 0.3767, 0.8872], ["O", 0.1294, 0.2692, 0.9593], ["O", 0.524, 0.0334, 0.8749], ["Si", 0.4105, 0.0895, 0.8213], ["O", 0.9299, 0.5921, 0.8828], ["O", 0.1867, 0.8854, 0.8825], ["O", 0.4976, 0.8399, 0.9121], ["O", 0.8283, 0.5589, 0.7437], ["O", 0.5674, 0.8213, 0.7405], ["O", 0.5566, 0.5034, 0.966], ["O", 0.3801, 0.8619, 0.6987], ["Si", 0.6205, 0.2042, 0.7236], ["O", 0.9906, 0.4572, 0.6541], ["O", 0.3518, 0.6028, 0.7666], ["O", 0.494, 0.0677, 0.738]]}, "definitions": "The barrier for holes is the channel's valence edge less the insulator's, and that for electrons is the insulator's conduction edge less the channel's. By our own rule, the glass's valence edge passes over one filled level for every 20 anions, which in oxides usually puts it 0.2 to 0.7 eV under the highest, and with nitrogen can put it further. Its conduction edge passes over up to as many empty levels that are spread over fewer than ten atoms.", "run_times": ["r²SCAN and HSE06 on the channel's crystal in our DFT code (4 atoms): 11 s on 16 vCPUs (Intel Xeon).", "melt, quench and vibrations of the glass with PET-MAD, 6 runs (115 atoms): 2,037 to 2,309 s each on 4 vCPUs (AMD EPYC).", "r²SCAN relaxation of the glass in our DFT code, 6 runs (115 atoms): 289 to 580 s each on 16 vCPUs (Intel Xeon).", "levels of the glass in our DFT code, once with HSE06 and twice with dielectric-dependent PBE0, 6 runs (115 atoms): 316 to 948 s each on 16 vCPUs (Intel Xeon).", "melt and quench of the insulator on the channel with PET-MAD, 10 runs (295 atoms): 845 to 1,666 s each on 16 vCPUs (AMD EPYC, Intel Xeon).", "r²SCAN relaxation of the stack in our DFT code, 10 runs (385 atoms): 523 to 1,460 s each on 16 vCPUs (Intel Xeon)."]}